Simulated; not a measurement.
{"formula": "Ag2Au8Al3", "space_group": "Cmmm", "property": "plasma frequency and Fermi velocity", "method": {"name": "r²SCAN", "program": "The DFT code and BoltzTraP2 26.3.1", "known_error": "In our tests on 28 metals, its plasma frequencies missed the measured ones by 13% in the median and were mostly too high, most of all in the magnets Fe and FeSn, at 1.7 and 2.6 times the measured."}, "notes": ["BoltzTraP2 interpolated the bands from 7061 irreducible k-points. The sums over the Fermi surface are at 300 K, without spin–orbit coupling. The plasma frequency is Drude's, unscreened. All electrons are taken to have one mean free path λ, which isn't calculated. Correlations that make electrons heavier are left out."], "structure": {"cell": {"a": 7.785, "b": 14.813, "c": 4.206}, "sites": [["Ag", "4i", 0, 0.2426, 0], ["Au", "4j", 0, 0.1108, 0.5], ["Au", "4j", 0, 0.3692, 0.5], ["Au", "8p", 0.2359, 0.3905, 0], ["Al", "2a", 0, 0, 0], ["Al", "4h", 0.281, 0, 0.5]], "relaxed_in": "r²SCAN", "starting_structure": "a calculated one from the Alexandria database"}, "values": {"plasma_frequency_eV": 6.22, "rms_fermi_velocity_1e5_m_per_s": 9.82, "resistivity_times_mean_free_path_1e-16_ohm_m2": 13.3, "lowest_plasma_frequency_eV": 5.62, "highest_plasma_frequency_eV": 7.15, "resistivity_times_mean_free_path_along_best_axis_1e-16_ohm_m2": 10.4, "resistivity_times_mean_free_path_along_worst_axis_1e-16_ohm_m2": 16.3}, "ground_state": {"method": "r²SCAN", "program": "dft", "energy_above_hull_meV_per_atom": 87, "magnetic_order": "none"}, "notes_on_the_results": {"notes": ["The plasma frequency is 7.15 eV along c, 5.78 along a and 5.62 along b, with a root mean square of 6.22. On their own k-mesh, these sums have 0.29 states per eV and atom at the Fermi level.", "The resistivity times λ is 10.4 × 10⁻¹⁶ Ω m² along c, 14.6 along a and 16.3 along b, with a harmonic mean of 13.3."]}, "run_times": {"this_property": ["r²SCAN single point with band energies, 24 runs (13 atoms, 180 k-points): from 12 s (bands at 63 k-points) to 64 s (bands at 665 k-points) on 16 vCPUs, summing to 13 min.", "BoltzTraP2, band interpolation and Boltzmann transport, 5 runs (13 atoms): from 11 s (7 bands, 63 irreducible k-points) to 46 s (8 bands, 2,663 irreducible k-points) on 4 vCPUs (Intel Xeon), summing to 97 s.", "BoltzTraP2, band interpolation and Boltzmann transport (13 atoms, 8 bands, 7,061 irreducible k-points): 3.1 min on 32 vCPUs (AMD EPYC).", "Together these used 5.3 vCPU-hours."]}}